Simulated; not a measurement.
{"formula": "Ag2MnSnS4", "space_group": "Pmn2_1", "property": "magnetic ordering temperature, exchange couplings and magnons", "method": {"name": "r²SCAN fit to collinear orders' energies, with a classical Monte Carlo", "program": "The DFT code and UppASD 6.0.2", "known_error": "On insulators in our tests, it came within a quarter of the measured ordering temperature for 8 of 17, and was mostly too high."}, "notes": ["These values belong to the calculated collinear order, which may well not be the real one, and another order would have others.", "The couplings are from the energies of collinear orders, with the relaxed crystal held. 15 runs were made, in cells of up to 32 atoms. The k-meshes have 16 to 36 points.", "The model leaves out anisotropy, which can hold a collinear order against a small gain.", "The Curie–Weiss temperature is much rougher than an ordering temperature, and can have the wrong sign where couplings compete.", "A coupling's neighbours are the number of such pairs that an atom of its first site has, on average.", "With the same couplings, quantum spins S would have mean-field and Curie–Weiss temperatures (S + 1)/S times as large as these classical ones.", "For Cr, Mn, Fe and Ni, r²SCAN's couplings are about 1.2 to 2.2 times too strong (judging by Alaei et al., arXiv:2504.15764). Classical spins order too low, which partly hides that in the temperature.", "The values leave out spin–orbit coupling.", "The remaining notes are on the crystal's structure and ground state.", "r²SCAN can choose the wrong magnetic order, or give one to a crystal that really has none."], "caution": "Some of these results are doubtful; see the notes after them.", "values": {"neel_temperature_K": null, "mean_field_temperature_K": null, "curie_weiss_temperature_K": -34, "model_keeps_the_order": false, "magnon_bandwidth_meV": null, "mean_spins_with_what_they_induce_μB": {"Mn": 5.0}, "chief_couplings": [{"pair": "Mn–Mn", "distance_Å": 5.64, "neighbours": 4, "spins": "half opposed", "J_meV": -0.54}, {"pair": "Mn–Mn", "distance_Å": 6.69, "neighbours": 2, "spins": "opposed", "J_meV": -0.67}, {"pair": "Mn–Mn", "distance_Å": 7.14, "neighbours": 2, "spins": "parallel", "J_meV": -0.42}, {"pair": "Mn–Mn", "distance_Å": 7.9, "neighbours": 2, "spins": "opposed", "J_meV": -2.18}]}, "structure": {"cell": {"a": 7.896, "b": 7.143, "c": 6.694}, "sites": [["Ag", "4b", 0.253, 0.1725, 0], ["Mn", "2a", 0, 0.6576, 0.0176], ["Sn", "2a", 0, 0.3362, 0.5139], ["S", "2a", 0, 0.3465, 0.1531], ["S", "2a", 0, 0.6459, 0.6568], ["S", "4b", 0.2495, 0.8321, 0.1222]], "relaxed_in": "r²SCAN", "starting_structure": "a calculated one from the Materials Project"}, "ground_state": {"method": "r²SCAN", "program": "dft", "energy_above_hull_meV_per_atom": 5, "magnetic_order": "antiferromagnetic"}, "notes_on_the_results": {"notes": ["They are fitted to E = −Σ J e·e over pairs of unit vectors, so a positive J favours parallel spins. There are 5 couplings, out to 7.9 Å, which take in those of longer bonds. Of the couplings, 1 is too small to tell from none, and taken as none. The fit misses the energies by 0.36 meV per spin, where those energies span 7.7 meV per spin. So large a misfit could hide weak couplings that matter, so the results are rough.", "All of one atom's couplings add up to: Mn +4.87 meV. In such a sum each counts as positive where it favours this order. In the model, parallel spins lie 6.8 meV per spin above this order, with the structure held.", "Cooled in UppASD, the model ends in a spiral or canted state, 0.84 meV per spin below this order. That gain is 25.6% of the cooled state's energy. In that state the Mn–Mn pairs at 5.64 Å that are opposed in this order have a mean cosine of +0.52, and the Mn–Mn pairs at 7.14 Å that are parallel in this order have a mean cosine of −1.00.", "In a classical Monte Carlo (UppASD) the cooled state orders at 16 K, against 25 K in mean field. Since that state isn't the collinear order that was calculated, neither of its temperatures is given as a value.", "The remaining notes are on the crystal's structure and ground state.", "The crystal lies 5 meV per atom above another structure of this formula, one built by analogy with a form of Ag₂ZnSnS₄, in space group I-4.", "Without a U, the gap in r²SCAN of a compound with moments on an open d shell can be several times too narrow."]}, "run_times": {"this_property": ["r²SCAN single point, 13 runs (32 atoms, spin-polarised): from 18 s (16 k-points) to 44 s (3×3×3 k-mesh) on 16 vCPUs (AMD EPYC), summing to 6.0 min.", "r²SCAN single point, 2 runs (16 atoms, 36 k-points, spin-polarised): 30 to 36 s each on 4 vCPUs (AMD EPYC).", "UppASD, classical Heisenberg Monte Carlo temperature scan with the model's ground state (4 spins and 20 couplings per cell, supercells of some thousands of spins): 44 s on 16 vCPUs (AMD EPYC).", "Together these used 1.9 vCPU-hours."]}}